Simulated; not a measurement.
{"series": "Scattering at Ru2Al3(110), with one point defect in a cell", "what_changes": "the defect", "about": "These values are gathered from the members' own records, and the series may have further members that aren't given here. A pair of members is compared in the methods that have both. The methods disagree on it if two put it in opposite orders, each by more than any stated margin, and it's otherwise too close to tell if one is within that margin. Signs are counted likewise. A percentage is null where the mean size is within the margin. Agreement between methods doesn't show that they're right.", "quantities": [{"quantity": "drift_lost", "methods_and_checks": ["Plane-wave PAW DFT in the DFT code gave the probabilities with which the face reflects each Bloch state at the Fermi level of a half-infinite crystal into each other one. Boltzmann's equation then gave what that costs a current along the face, with the crystal's own band velocities and one mean free path for all states. Nothing is fitted. Structures were relaxed in r²SCAN (with rVV10 under a sheet), in cells about 1 nm wide, but for steps and ordered layers. A learned potential first relaxed any defects and roughness, and annealed or melted any cover that was laid at random, which may have ordered. All methods share those structures. Faces and their endings were chosen by their geometry, and not by their energies. drift_lost is 0 for a face that keeps every electron's velocity along it, and 1 for a diffuse one, and it passes 1 where electrons are turned back. One minus it is the specularity that gives a thick film the same resistivity under Fuchs' boundary condition on this crystal's own Fermi surface. That isn't the one that the free-electron formula would fit, nor the share that keeps its wavevector. The added resistivity times the thickness is for one such face on a film that is much thicker than the mean free path, and doesn't depend on that path. Both are means over the current's directions in the face, unless one is named. A point defect's cross-section is the rise in drift_lost over the flat bare face's, times the area for each defect. The atoms are frozen. Left out are roughness on scales beyond the cell, any conduction by surface states or by a covering layer itself, collisions while an electron lingers at the face, and a thin film's own quantised bands. This method missed its lab check. The main method differed from 14 measured rises in resistivity of thin single-crystal films, of 6 elemental metals, by a factor of 1.8 on average (all too low), with a guessed roughness or cover and the other face diffuse. In the one magnet it was over fourfold too low. It differed from 12 measured effects of covering or roughening a face by a factor of 2.0 on average, and on differences between one metal's covers did hardly better than predicting none. Nearly all of those measurements are from one laboratory. No compound has a firm check. Earlier calculations of scattering at faces missed too. For adsorbates in eight small cells, a cutoff of 570 eV, a thicker slab and a denser self-consistent mesh each moved drift_lost by at most 1.5%, four times the summed k-points by at most 3% (but one bare face's by 7%), and a deeper and finer relaxation by at most 6%. Cells 1.5 times as wide moved it by at most 3% for four rough faces and by +13% for an oxidised one, and raised four lone adsorbates' cross-sections by 0 to 23%. A smearing of 0.2 eV can itself change a face's reflections. Quantum wave packets, in tight-binding models fitted to DFT, were run on wide unrelaxed films 4 to 10 nm thick, with a lifetime of 15 fs. Their rise over the bulk's resistivity was the following multiple of this model's for the same finite film: 1.07 to 1.4 for rough Cu(111) and Cu(100), 1.4 to 1.6 for rough Rh(111), 1.6 to 2.4 for rough Mo(100), 0.8 to 0.9 for flat Cu(111), 1.2 to 1.3 for flat Rh(111), and 1.6 to 1.9 for flat Mo(100). On flat Cu(100) they gave a rise of 2 to 4%, where this model gives under 0.5%."], "members": [{"member": "flat and bare", "r²SCAN": 0.419, "PBEsol": 0.392, "LAK": 0.407}, {"member": "one adsorbed C in the cell", "note": "It has one in each 155 Å².", "r²SCAN": 0.485, "PBEsol": 0.492, "LAK": 0.494}, {"member": "one adsorbed Cl in the cell", "note": "It has one in each 155 Å².", "r²SCAN": 0.527, "PBEsol": 0.509, "LAK": 0.536}, {"member": "one adsorbed F in the cell", "note": "It has one in each 155 Å².", "r²SCAN": 0.55, "PBEsol": 0.529, "LAK": 0.553}, {"member": "one adsorbed H in the cell", "note": "It has one in each 155 Å².", "r²SCAN": 0.56, "PBEsol": 0.531, "LAK": 0.559}, {"member": "one adsorbed N in the cell", "note": "It has one in each 155 Å².", "r²SCAN": 0.539, "PBEsol": 0.528, "LAK": 0.563}, {"member": "one adsorbed O in the cell", "note": "It has one in each 155 Å².", "r²SCAN": 0.748, "PBEsol": 0.711, "LAK": 0.759}], "agreement": {"margin": 0.02, "all methods": {"on_each_member's_sign": {"agree": 7, "disagree": 0}, "on_each_pair's_order": {"agree": 15, "disagree": 0, "too_close_to_tell": 6}}, "PBEsol against r²SCAN": {"on_each_member's_sign": {"agree": 7, "disagree": 0}, "on_each_pair's_order": {"agree": 15, "disagree": 0, "too_close_to_tell": 6}, "mean_difference": -0.0194, "mean_absolute_difference_as_percent_of_the_mean_size": 3.9, "mean_absolute_difference_in_changes_between_members_as_percent_of_their_mean_size": 15.3}, "LAK against r²SCAN": {"on_each_member's_sign": {"agree": 7, "disagree": 0}, "on_each_pair's_order": {"agree": 16, "disagree": 0, "too_close_to_tell": 5}, "mean_difference": 0.00614, "mean_absolute_difference_as_percent_of_the_mean_size": 1.8, "mean_absolute_difference_in_changes_between_members_as_percent_of_their_mean_size": 11.9}}}]}